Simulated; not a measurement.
{"formula": "Cr2CoNi", "space_group": "Pmmm", "property": "magnetocrystalline anisotropy and orbital moments", "method": {"name": "r²SCAN with spin–orbit coupling, in the projected form, by second variation, summed by tetrahedra", "program": "dft", "known_error": "On 20 ferromagnetic metals in our tests, given their measured structures and orders, it had the measured easy direction for 16 and the anisotropy constant within a factor of two for 10, but another order can reverse its sign. r²SCAN has no unique form for spins that can tilt. On 60 random magnets with small cells, in the DFT code but with smearing, older PAW data and coarser k-meshes, the spin–orbit part in its multicollinear form, which we trust less, differed from the projected form's by a median of 21%, and had the other sign for 6. In the projected form, second variation came within 10% of self-consistent runs for 56 of the 58 of those that had both."}, "notes": ["The anisotropy field is 2K/M, the magnetic hardness is √(K/μ₀M²), and the bound on the energy product is for a coercivity as large as that field.", "The anisotropy is for 0 K, and includes the dipolar energy. We haven't tested the orbital moments against measurements.", "The remaining notes are on the crystal's structure and ground state.", "r²SCAN puts the magnetic metals Cr, Fe and Co too low in energy beside many of their compounds, so one that has been made can seem unstable, most of all where that element is among its competing phases.", "r²SCAN can give a metal moments that are too large, or that the real one lacks, and can choose the wrong order.", "r²SCAN's large moments on Cr made several metals' volumes over 5% too large in our tests."], "caution": "The crystal's structure or ground state is in some doubt; see the notes after the results.", "values": {"anisotropy_constant_MJ_per_m3": 0.33, "anisotropy_energy_meV_per_magnetic_atom": 0.032, "easy_axis": "a", "hard_axis": "c", "direction_is_clear_of_the_k_point_error": true, "anisotropy_field_T": 2.7, "magnetic_hardness_parameter": 2.09, "bound_on_the_energy_product_kJ_per_m3": 19, "spin_magnetisation_T": 0.31, "orbital_moments_μB": {"spins along a": {"Cr1": -0.007, "Cr2": -0.008, "Co": 0.068, "Ni": -0.005}, "spins along b": {"Cr1": -0.005, "Cr2": -0.004, "Co": 0.058, "Ni": 0.003}}}, "structure": {"cell": {"a": 3.582, "b": 3.584, "c": 3.658}, "sites": [["Cr", "1a", 0, 0, 0], ["Cr", "1g", 0, 0.5, 0.5], ["Co", "1d", 0.5, 0, 0.5], ["Ni", "1f", 0.5, 0.5, 0]], "relaxed_in": "r²SCAN", "starting_structure": "a calculated one from the Alexandria database"}, "ground_state": {"method": "r²SCAN", "program": "dft", "energy_above_hull_meV_per_atom": 135, "magnetic_order": "ferrimagnetic", "kind_of_order_is_decided_in_this_method": false}, "notes_on_the_results": {"notes": ["In the calculated order, spins are opposed in all of the Co–Cr2 pairs at 2.53 Å and in none of the Co–Cr1 pairs at 2.56 Å. An element's sites are numbered as they come in the structure. The real crystal's pattern can be another.", "Spin–orbit coupling is added to the collinear state by second variation. In r²SCAN the spin moments within atomic spheres are Cr1 2.51, Cr2 −2.60, Co 1.41, Ni 0.05 μB. The magnetic atoms are taken to be those of Cr1, Cr2 and Co.", "The easiest direction is a. Spins along b cost 0.0323 meV per magnetic atom more, and along c, the hardest, 0.0870. The barrier between the first two is K = 0.331 MJ/m³, to within about 0.026 from the k-points and how they are summed.", "In meV per magnetic atom, the energy along b less that along a is made of −0.025 from spin–orbit coupling in second variation with smearing, +0.004 from removing the smearing and +0.054 from the dipolar fields between the atoms (without a sample's shape). Half the change in each element's spin–orbit energy is Cr −0.004, Co −0.002, Ni −0.017. That splits what two elements cause together equally between them, and would add up to the first part if second order were exact.", "Orbital moments are means over a site's atoms, projected on orthogonalised (Löwdin) atomic orbitals, in second variation, and positive where parallel to the atom's spin.", "The dipolar part is summed over the spin density of the run without spin–orbit coupling. It leaves out each atom's field on itself, taking an atom to be all the points that lie nearest to it.", "In its projected form, r²SCAN sees the spin density only along the direction that is being tested, so a tilt of the spins away from that direction has no exchange field.", "The finest k-mesh has 6,912 points. The directions' energies are summed on it by tetrahedra, which have no smearing but converge more slowly with the k-mesh. The density, the spin and orbital moments and the elements' shares have a Gaussian smearing of 0.1 eV. The PAW data and the cutoff, of 561 eV, are the defaults of the DFT code.", "The remaining notes are on the crystal's structure and ground state.", "The crystal's relaxation moved far from the starting structure.", "The crystal's structure is within 0.1 Å of space group P4/mmm.", "The crystal's relaxation began in space group Pmm2 with 4 atoms in the primitive cell, and ended within 0.03 Å of the higher symmetry of space group Pmmm.", "The magnetic order is undecided, since the lowest states are too close to rank with confidence."]}, "run_times": {"this_property": ["r²SCAN single point (4 atoms, 864 k-points, spin-polarised): 43 s on 4 vCPUs (Intel Xeon).", "NumPy and SciPy, dipolar sum over the spin density: 4 s on 4 vCPUs (Intel Xeon).", "r²SCAN single point with force-theorem magnetic anisotropy, continued from the converged state (4 atoms, 864 k-points, 6,912-point k-mesh for the non-self-consistent bands, spin-polarised): 2.7 min on 4 vCPUs (Intel Xeon).", "Together these used 14 vCPU-minutes."]}}